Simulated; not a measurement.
{"formula": "Al2Mo3O12", "space_group": "Pbcn", "property": "infrared spectrum", "method": {"name": "r²SCAN, from the harmonic vibrations at Γ and the Born charges", "program": "dft", "known_error": "In our tests of r²SCAN on 200 measured infrared and Raman lines of 41 crystals, half of the frequencies were within 1.6% and nine in ten within 7%, soft ones worst, but no intensity was compared with a measurement."}, "notes": ["By symmetry, the optical modes are 25Ag + 26B1g + 25B2g + 26B3g, seen in Raman spectra alone; 25B1u + 24B2u + 25B3u, seen in infrared spectra alone; and 25Au, seen in neither.", "Only a few kinds of bond are examined in naming a mode's motion, so it may also stretch others.", "The lines are at their harmonic, transverse frequencies. Stability away from Γ wasn't calculated. Intensities are areas, averaged over directions and for a mole of the formula as it's written. A relative one has the largest as 100, and is null where symmetry forbids the line. Brackets give the direction of the field that is absorbed. Only the main shares of the kinetic energy are given.", "The remaining notes are on the crystal's structure and ground state.", "In a wide-gap oxide of Ti, V, Nb, Ta, Mo or W, the gap in r²SCAN is typically 0 to 15% below the measured edge of absorption, by our tests."], "caution": "Some of these results are doubtful; see the notes after them.", "values": {"infrared_active_lines": 74, "strongest_line_cm-1": 890, "its_intensity_km_per_mol": 2074, "total_intensity_km_per_mol": 15193, "highest_polar_longitudinal_frequency_cm-1": 1044, "lines": [{"frequency_cm-1": 15, "symmetry": "B1g", "relative_intensity": null, "raman_active": true, "kinetic_energy": "O 92%"}, {"frequency_cm-1": 58, "symmetry": "B3g", "relative_intensity": null, "raman_active": true, "kinetic_energy": "O 73%, Mo 26%"}, {"frequency_cm-1": 67, "symmetry": "Ag", "relative_intensity": null, "raman_active": true, "kinetic_energy": "O 57%, Mo 42%"}, {"frequency_cm-1": 68, "symmetry": "Au", "relative_intensity": null, "raman_active": false, "kinetic_energy": "O 47%, Mo 43%"}, {"frequency_cm-1": 75, "symmetry": "B3u (∥ a)", "relative_intensity": 0, "raman_active": false, "kinetic_energy": "Mo 45%, O 45%"}, {"frequency_cm-1": 80, "symmetry": "B1u (∥ c)", "relative_intensity": 0, "raman_active": false, "kinetic_energy": "O 50%, Mo 45%"}, {"frequency_cm-1": 80, "symmetry": "B3g", "relative_intensity": null, "raman_active": true, "kinetic_energy": "O 58%, Mo 35%"}, {"frequency_cm-1": 82, "symmetry": "B3u (∥ a)", "relative_intensity": 0, "raman_active": false, "kinetic_energy": "O 52%, Mo 45%"}, {"frequency_cm-1": 84, "symmetry": "B2g", "relative_intensity": null, "raman_active": true, "kinetic_energy": "O 59%, Mo 39%"}, {"frequency_cm-1": 87, "symmetry": "B1g", "relative_intensity": null, "raman_active": true, "kinetic_energy": "O 60%, Mo 36%"}, {"frequency_cm-1": 88, "symmetry": "Au", "relative_intensity": null, "raman_active": false, "kinetic_energy": "Mo 46%, O 42%"}, {"frequency_cm-1": 93, "symmetry": "B3g", "relative_intensity": null, "raman_active": true, "kinetic_energy": "O 84%"}, {"frequency_cm-1": 94, "symmetry": "B2g", "relative_intensity": null, "raman_active": true, "kinetic_energy": "O 95%"}, {"frequency_cm-1": 95, "symmetry": "B1g", "relative_intensity": null, "raman_active": true, "kinetic_energy": "O 81%, Mo 16%"}, {"frequency_cm-1": 96, "symmetry": "B1u (∥ c)", "relative_intensity": 0, "raman_active": false, "kinetic_energy": "Mo 54%, O 40%"}, {"frequency_cm-1": 103, "symmetry": "B2u (∥ b)", "relative_intensity": 0, "raman_active": false, "kinetic_energy": "O 84%"}, {"frequency_cm-1": 106, "symmetry": "Ag", "relative_intensity": null, "raman_active": true, "kinetic_energy": "O 59%, Mo 38%"}, {"frequency_cm-1": 112, "symmetry": "B3g", "relative_intensity": null, "raman_active": true, "kinetic_energy": "Mo 45%, O 45%"}, {"frequency_cm-1": 114, "symmetry": "B3u (∥ a)", "relative_intensity": 0, "raman_active": false, "kinetic_energy": "O 58%, Mo 42%"}, {"frequency_cm-1": 114, "symmetry": "B2g", "relative_intensity": null, "raman_active": true, "kinetic_energy": "O 82%, Mo 16%"}, {"frequency_cm-1": 116, "symmetry": "B3g", "relative_intensity": null, "raman_active": true, "kinetic_energy": "O 48%, Mo 48%"}, {"frequency_cm-1": 123, "symmetry": "B1u (∥ c)", "relative_intensity": 0, "raman_active": false, "kinetic_energy": "O 56%, Mo 41%"}, {"frequency_cm-1": 127, "symmetry": "Ag", "relative_intensity": null, "raman_active": true, "kinetic_energy": "O 70%, Mo 19%"}, {"frequency_cm-1": 127, "symmetry": "B1g", "relative_intensity": null, "raman_active": true, "kinetic_energy": "Mo 53%, O 44%"}, {"frequency_cm-1": 131, "symmetry": "Au", "relative_intensity": null, "raman_active": false, "kinetic_energy": "O 49%, Mo 46%"}, {"frequency_cm-1": 137, "symmetry": "B2u (∥ b)", "relative_intensity": 0, "raman_active": false, "kinetic_energy": "O 56%, Mo 44%"}, {"frequency_cm-1": 140, "symmetry": "Ag", "relative_intensity": null, "raman_active": true, "kinetic_energy": "O 59%, Mo 35%"}, {"frequency_cm-1": 142, "symmetry": "B3u (∥ a)", "relative_intensity": 0, "raman_active": false, "kinetic_energy": "O 55%, Mo 38%"}, {"frequency_cm-1": 143, "symmetry": "Au", "relative_intensity": null, "raman_active": false, "kinetic_energy": "O 76%, Mo 23%"}, {"frequency_cm-1": 144, "symmetry": "B2g", "relative_intensity": null, "raman_active": true, "kinetic_energy": "Mo 57%, O 43%"}, {"frequency_cm-1": 149, "symmetry": "B1u (∥ c)", "relative_intensity": 0, "raman_active": false, "kinetic_energy": "O 50%, Mo 48%"}, {"frequency_cm-1": 149, "symmetry": "B1g", "relative_intensity": null, "raman_active": true, "kinetic_energy": "O 68%, Mo 28%"}, {"frequency_cm-1": 154, "symmetry": "B3g", "relative_intensity": null, "raman_active": true, "kinetic_energy": "Mo 52%, O 41%"}, {"frequency_cm-1": 158, "symmetry": "B3u (∥ a)", "relative_intensity": 0, "raman_active": false, "kinetic_energy": "O 74%, Mo 26%"}, {"frequency_cm-1": 159, "symmetry": "Ag", "relative_intensity": null, "raman_active": true, "kinetic_energy": "Mo 55%, O 34%"}, {"frequency_cm-1": 160, "symmetry": "B2u (∥ b)", "relative_intensity": 0, "raman_active": false, "kinetic_energy": "Mo 58%, O 35%"}, {"frequency_cm-1": 163, "symmetry": "Au", "relative_intensity": null, "raman_active": false, "kinetic_energy": "O 62%, Mo 31%"}, {"frequency_cm-1": 163, "symmetry": "B1g", "relative_intensity": null, "raman_active": true, "kinetic_energy": "Mo 56%, O 32%"}, {"frequency_cm-1": 164, "symmetry": "B2g", "relative_intensity": null, "raman_active": true, "kinetic_energy": "Mo 64%, O 24%"}, {"frequency_cm-1": 173, "symmetry": "B1g", "relative_intensity": null, "raman_active": true, "kinetic_energy": "O 51%, Mo 41%"}, {"frequency_cm-1": 176, "symmetry": "Ag", "relative_intensity": null, "raman_active": true, "kinetic_energy": "O 58%, Mo 36%"}, {"frequency_cm-1": 178, "symmetry": "B1u (∥ c)", "relative_intensity": 0, "raman_active": false, "kinetic_energy": "O 80%, Mo 19%"}, {"frequency_cm-1": 180, "symmetry": "B2u (∥ b)", "relative_intensity": 1, "raman_active": false, "kinetic_energy": "O 69%, Mo 28%"}, {"frequency_cm-1": 182, "symmetry": "B1g", "relative_intensity": null, "raman_active": true, "kinetic_energy": "O 53%, Mo 45%"}, {"frequency_cm-1": 189, "symmetry": "B2g", "relative_intensity": null, "raman_active": true, "kinetic_energy": "O 77%, Mo 22%"}, {"frequency_cm-1": 192, "symmetry": "B3g", "relative_intensity": null, "raman_active": true, "kinetic_energy": "O 66%, Mo 33%"}, {"frequency_cm-1": 195, "symmetry": "Au", "relative_intensity": null, "raman_active": false, "kinetic_energy": "O 73%, Mo 25%"}, {"frequency_cm-1": 201, "symmetry": "B2u (∥ b)", "relative_intensity": 0, "raman_active": false, "kinetic_energy": "O 64%, Mo 31%"}, {"frequency_cm-1": 210, "symmetry": "B1u (∥ c)", "relative_intensity": 0, "raman_active": false, "kinetic_energy": "O 92%"}, {"frequency_cm-1": 212, "symmetry": "B2g", "relative_intensity": null, "raman_active": true, "kinetic_energy": "Mo 51%, O 45%"}, {"frequency_cm-1": 213, "symmetry": "B3u (∥ a)", "relative_intensity": 0, "raman_active": false, "kinetic_energy": "O 70%, Mo 29%"}, {"frequency_cm-1": 215, "symmetry": "Ag", "relative_intensity": null, "raman_active": true, "kinetic_energy": "O 77%, Mo 23%"}, {"frequency_cm-1": 216, "symmetry": "B3g", "relative_intensity": null, "raman_active": true, "kinetic_energy": "O 78%, Mo 17%"}, {"frequency_cm-1": 222, "symmetry": "B1g", "relative_intensity": null, "raman_active": true, "kinetic_energy": "O 59%, Mo 38%"}, {"frequency_cm-1": 222, "symmetry": "B3u (∥ a)", "relative_intensity": 0, "raman_active": false, "kinetic_energy": "O 92%"}, {"frequency_cm-1": 225, "symmetry": "B1u (∥ c)", "relative_intensity": 0, "raman_active": false, "kinetic_energy": "O 81%, Mo 18%"}, {"frequency_cm-1": 231, "symmetry": "Au", "relative_intensity": null, "raman_active": false, "kinetic_energy": "O 78%, Mo 19%"}, {"frequency_cm-1": 235, "symmetry": "B3g", "relative_intensity": null, "raman_active": true, "kinetic_energy": "O 53%, Mo 44%"}, {"frequency_cm-1": 240, "symmetry": "B3u (∥ a)", "relative_intensity": 0, "raman_active": false, "kinetic_energy": "O 88%"}, {"frequency_cm-1": 242, "symmetry": "B2u (∥ b)", "relative_intensity": 0, "raman_active": false, "kinetic_energy": "O 83%"}, {"frequency_cm-1": 244, "symmetry": "B2g", "relative_intensity": null, "raman_active": true, "kinetic_energy": "O 77%, Mo 20%"}, {"frequency_cm-1": 247, "symmetry": "B3g", "relative_intensity": null, "raman_active": true, "kinetic_energy": "O 86%"}, {"frequency_cm-1": 247, "symmetry": "Ag", "relative_intensity": null, "raman_active": true, "kinetic_energy": "O 86%"}, {"frequency_cm-1": 248, "symmetry": "Au", "relative_intensity": null, "raman_active": false, "kinetic_energy": "O 84%"}, {"frequency_cm-1": 253, "symmetry": "B1u (∥ c)", "relative_intensity": 0, "raman_active": false, "kinetic_energy": "O 73%, Mo 24%"}, {"frequency_cm-1": 267, "symmetry": "B2u (∥ b)", "relative_intensity": 3, "raman_active": false, "kinetic_energy": "O 95%"}, {"frequency_cm-1": 272, "symmetry": "B1g", "relative_intensity": null, "raman_active": true, "kinetic_energy": "O 94%"}, {"frequency_cm-1": 274, "symmetry": "B3u (∥ a)", "relative_intensity": 0, "raman_active": false, "kinetic_energy": "O 85%"}, {"frequency_cm-1": 278, "symmetry": "B2g", "relative_intensity": null, "raman_active": true, "kinetic_energy": "O 70%, Al 20%"}, {"frequency_cm-1": 279, "symmetry": "Au", "relative_intensity": null, "raman_active": false, "kinetic_energy": "O 77%, Mo 17%"}, {"frequency_cm-1": 280, "symmetry": "B1u (∥ c)", "relative_intensity": 4, "raman_active": false, "kinetic_energy": "O 78%"}, {"frequency_cm-1": 285, "symmetry": "B2u (∥ b)", "relative_intensity": 0, "raman_active": false, "kinetic_energy": "O 78%"}, {"frequency_cm-1": 285, "symmetry": "Ag", "relative_intensity": null, "raman_active": true, "kinetic_energy": "O 81%, Mo 15%"}, {"frequency_cm-1": 285, "symmetry": "Au", "relative_intensity": null, "raman_active": false, "kinetic_energy": "O 88%"}, {"frequency_cm-1": 289, "symmetry": "B2g", "relative_intensity": null, "raman_active": true, "kinetic_energy": "O 79%, Al 18%"}, {"frequency_cm-1": 292, "symmetry": "B1u (∥ c)", "relative_intensity": 0, "raman_active": false, "kinetic_energy": "O 79%"}, {"frequency_cm-1": 292, "symmetry": "B2u (∥ b)", "relative_intensity": 1, "raman_active": false, "kinetic_energy": "O 91%"}, {"frequency_cm-1": 294, "symmetry": "B3g", "relative_intensity": null, "raman_active": true, "kinetic_energy": "O 82%"}, {"frequency_cm-1": 294, "symmetry": "B3u (∥ a)", "relative_intensity": 0, "raman_active": false, "kinetic_energy": "O 72%, Mo 18%"}, {"frequency_cm-1": 296, "symmetry": "B3u (∥ a)", "relative_intensity": 0, "raman_active": false, "kinetic_energy": "O 80%"}, {"frequency_cm-1": 300, "symmetry": "B1g", "relative_intensity": null, "raman_active": true, "kinetic_energy": "O 79%"}, {"frequency_cm-1": 303, "symmetry": "Ag", "relative_intensity": null, "raman_active": true, "kinetic_energy": "O 78%"}, {"frequency_cm-1": 307, "symmetry": "Ag", "relative_intensity": null, "raman_active": true, "kinetic_energy": "O 88%"}, {"frequency_cm-1": 308, "symmetry": "B1g", "relative_intensity": null, "raman_active": true, "kinetic_energy": "O 78%, Mo 20%"}, {"frequency_cm-1": 308, "symmetry": "B1u (∥ c)", "relative_intensity": 3, "raman_active": false, "kinetic_energy": "O 85%"}, {"frequency_cm-1": 309, "symmetry": "B3u (∥ a)", "relative_intensity": 5, "raman_active": false, "kinetic_energy": "O 78%, Mo 17%"}, {"frequency_cm-1": 310, "symmetry": "B2u (∥ b)", "relative_intensity": 0, "raman_active": false, "kinetic_energy": "O 76%, Al 18%"}, {"frequency_cm-1": 313, "symmetry": "B1u (∥ c)", "relative_intensity": 3, "raman_active": false, "kinetic_energy": "O 80%, Mo 19%"}, {"frequency_cm-1": 317, "symmetry": "B2u (∥ b)", "relative_intensity": 0, "raman_active": false, "kinetic_energy": "O 69%, Mo 29%"}, {"frequency_cm-1": 320, "symmetry": "B3g", "relative_intensity": null, "raman_active": true, "kinetic_energy": "O 74%"}, {"frequency_cm-1": 321, "symmetry": "B2g", "relative_intensity": null, "raman_active": true, "kinetic_energy": "O 83%"}, {"frequency_cm-1": 322, "symmetry": "B1u (∥ c)", "relative_intensity": 2, "raman_active": false, "kinetic_energy": "O 93%"}, {"frequency_cm-1": 324, "symmetry": "B3g", "relative_intensity": null, "raman_active": true, "kinetic_energy": "O 81%"}, {"frequency_cm-1": 329, "symmetry": "Au", "relative_intensity": null, "raman_active": false, "kinetic_energy": "O 77%"}, {"frequency_cm-1": 329, "symmetry": "Ag", "relative_intensity": null, "raman_active": true, "kinetic_energy": "O 88%"}, {"frequency_cm-1": 330, "symmetry": "B1g", "relative_intensity": null, "raman_active": true, "kinetic_energy": "O 65%, Al 32%"}, {"frequency_cm-1": 335, "symmetry": "Au", "relative_intensity": null, "raman_active": false, "kinetic_energy": "O 83%"}, {"frequency_cm-1": 341, "symmetry": "B1u (∥ c)", "relative_intensity": 6, "raman_active": false, "kinetic_energy": "O 73%, Al 16%"}, {"frequency_cm-1": 343, "symmetry": "B3g", "relative_intensity": null, "raman_active": true, "kinetic_energy": "O 79%, Mo 16%"}, {"frequency_cm-1": 345, "symmetry": "B3u (∥ a)", "relative_intensity": 1, "raman_active": false, "kinetic_energy": "O 73%, Al 23%"}, {"frequency_cm-1": 346, "symmetry": "Au", "relative_intensity": null, "raman_active": false, "kinetic_energy": "O 86%"}, {"frequency_cm-1": 346, "symmetry": "B2u (∥ b)", "relative_intensity": 18, "raman_active": false, "kinetic_energy": "O 84%"}, {"frequency_cm-1": 351, "symmetry": "B3u (∥ a)", "relative_intensity": 3, "raman_active": false, "kinetic_energy": "O 87%"}, {"frequency_cm-1": 354, "symmetry": "B1u (∥ c)", "relative_intensity": 4, "raman_active": false, "kinetic_energy": "O 70%, Al 25%"}, {"frequency_cm-1": 355, "symmetry": "B1g", "relative_intensity": null, "raman_active": true, "kinetic_energy": "O 78%"}, {"frequency_cm-1": 356, "symmetry": "B2g", "relative_intensity": null, "raman_active": true, "kinetic_energy": "O 83%"}, {"frequency_cm-1": 357, "symmetry": "B1g", "relative_intensity": null, "raman_active": true, "kinetic_energy": "O 80%"}, {"frequency_cm-1": 362, "symmetry": "B2g", "relative_intensity": null, "raman_active": true, "kinetic_energy": "O 89%"}, {"frequency_cm-1": 364, "symmetry": "B3g", "relative_intensity": null, "raman_active": true, "kinetic_energy": "O 74%, Al 22%"}, {"frequency_cm-1": 364, "symmetry": "Au", "relative_intensity": null, "raman_active": false, "kinetic_energy": "O 90%"}, {"frequency_cm-1": 364, "symmetry": "B2u (∥ b)", "relative_intensity": 15, "raman_active": false, "kinetic_energy": "O 80%"}, {"frequency_cm-1": 368, "symmetry": "Ag", "relative_intensity": null, "raman_active": true, "kinetic_energy": "O 85%"}, {"frequency_cm-1": 370, "symmetry": "B2g", "relative_intensity": null, "raman_active": true, "kinetic_energy": "O 93%"}, {"frequency_cm-1": 372, "symmetry": "B1g", "relative_intensity": null, "raman_active": true, "kinetic_energy": "O 91%"}, {"frequency_cm-1": 373, "symmetry": "B3u (∥ a)", "relative_intensity": 26, "raman_active": false, "kinetic_energy": "O 51%, Al 41%"}, {"frequency_cm-1": 376, "symmetry": "B3g", "relative_intensity": null, "raman_active": true, "kinetic_energy": "O 77%"}, {"frequency_cm-1": 380, "symmetry": "Ag", "relative_intensity": null, "raman_active": true, "kinetic_energy": "O 92%"}, {"frequency_cm-1": 387, "symmetry": "Ag", "relative_intensity": null, "raman_active": true, "kinetic_energy": "O 83%"}, {"frequency_cm-1": 388, "symmetry": "B2g", "relative_intensity": null, "raman_active": true, "kinetic_energy": "O 89%"}, {"frequency_cm-1": 389, "symmetry": "Au", "relative_intensity": null, "raman_active": false, "kinetic_energy": "O 75%, Al 18%"}, {"frequency_cm-1": 394, "symmetry": "B2u (∥ b)", "relative_intensity": 3, "raman_active": false, "kinetic_energy": "O 91%"}, {"frequency_cm-1": 394, "symmetry": "B2g", "relative_intensity": null, "raman_active": true, "kinetic_energy": "O 94%"}, {"frequency_cm-1": 395, "symmetry": "Ag", "relative_intensity": null, "raman_active": true, "kinetic_energy": "O 87%"}, {"frequency_cm-1": 395, "symmetry": "B3g", "relative_intensity": null, "raman_active": true, "kinetic_energy": "O 88%"}, {"frequency_cm-1": 396, "symmetry": "B1g", "relative_intensity": null, "raman_active": true, "kinetic_energy": "O 82%"}, {"frequency_cm-1": 397, "symmetry": "B3u (∥ a)", "relative_intensity": 3, "raman_active": false, "kinetic_energy": "O 74%, Mo 18%"}, {"frequency_cm-1": 400, "symmetry": "B2u (∥ b)", "relative_intensity": 0, "raman_active": false, "kinetic_energy": "O 85%"}, {"frequency_cm-1": 406, "symmetry": "B1u (∥ c)", "relative_intensity": 34, "raman_active": false, "kinetic_energy": "O 57%, Al 27%, Mo 16%"}, {"frequency_cm-1": 409, "symmetry": "Au", "relative_intensity": null, "raman_active": false, "kinetic_energy": "O 70%, Al 21%"}, {"frequency_cm-1": 427, "symmetry": "B3g", "relative_intensity": null, "raman_active": true, "kinetic_energy": "Al 71%, O 21%", "motion": "stretches Al–O"}, {"frequency_cm-1": 431, "symmetry": "B3u (∥ a)", "relative_intensity": 38, "raman_active": false, "kinetic_energy": "Al 57%, O 34%", "motion": "stretches Al–O"}, {"frequency_cm-1": 435, "symmetry": "B2u (∥ b)", "relative_intensity": 57, "raman_active": false, "kinetic_energy": "Al 67%, O 26%", "motion": "stretches Al–O"}, {"frequency_cm-1": 436, "symmetry": "Au", "relative_intensity": null, "raman_active": false, "kinetic_energy": "Al 54%, O 39%", "motion": "stretches Al–O"}, {"frequency_cm-1": 439, "symmetry": "Ag", "relative_intensity": null, "raman_active": true, "kinetic_energy": "Al 66%, O 23%", "motion": "stretches Al–O"}, {"frequency_cm-1": 439, "symmetry": "B3g", "relative_intensity": null, "raman_active": true, "kinetic_energy": "Al 63%, O 32%", "motion": "stretches Al–O"}, {"frequency_cm-1": 441, "symmetry": "B1u (∥ c)", "relative_intensity": 40, "raman_active": false, "kinetic_energy": "Al 53%, O 37%", "motion": "stretches Al–O"}, {"frequency_cm-1": 443, "symmetry": "B1g", "relative_intensity": null, "raman_active": true, "kinetic_energy": "Al 62%, O 32%", "motion": "stretches Al–O"}, {"frequency_cm-1": 443, "symmetry": "Au", "relative_intensity": null, "raman_active": false, "kinetic_energy": "Al 52%, O 42%", "motion": "stretches Al–O"}, {"frequency_cm-1": 443, "symmetry": "B3u (∥ a)", "relative_intensity": 3, "raman_active": false, "kinetic_energy": "Al 59%, O 35%", "motion": "stretches Al–O"}, {"frequency_cm-1": 444, "symmetry": "Ag", "relative_intensity": null, "raman_active": true, "kinetic_energy": "Al 55%, O 41%", "motion": "stretches Al–O"}, {"frequency_cm-1": 447, "symmetry": "B2g", "relative_intensity": null, "raman_active": true, "kinetic_energy": "Al 61%, O 34%", "motion": "stretches Al–O"}, {"frequency_cm-1": 454, "symmetry": "B2u (∥ b)", "relative_intensity": 0, "raman_active": false, "kinetic_energy": "Al 55%, O 41%", "motion": "stretches Al–O"}, {"frequency_cm-1": 459, "symmetry": "B1g", "relative_intensity": null, "raman_active": true, "kinetic_energy": "Al 59%, O 33%", "motion": "stretches Al–O"}, {"frequency_cm-1": 460, "symmetry": "B1u (∥ c)", "relative_intensity": 0, "raman_active": false, "kinetic_energy": "O 46%, Al 41%", "motion": "stretches Al–O"}, {"frequency_cm-1": 467, "symmetry": "B1g", "relative_intensity": null, "raman_active": true, "kinetic_energy": "Al 56%, O 40%", "motion": "stretches Al–O"}, {"frequency_cm-1": 470, "symmetry": "Ag", "relative_intensity": null, "raman_active": true, "kinetic_energy": "Al 69%, O 29%", "motion": "stretches Al–O"}, {"frequency_cm-1": 471, "symmetry": "B3u (∥ a)", "relative_intensity": 11, "raman_active": false, "kinetic_energy": "O 47%, Al 45%", "motion": "stretches Al–O"}, {"frequency_cm-1": 474, "symmetry": "B2g", "relative_intensity": null, "raman_active": true, "kinetic_energy": "Al 63%, O 30%", "motion": "stretches Al–O"}, {"frequency_cm-1": 478, "symmetry": "Au", "relative_intensity": null, "raman_active": false, "kinetic_energy": "Al 65%, O 32%", "motion": "stretches Al–O"}, {"frequency_cm-1": 483, "symmetry": "B3g", "relative_intensity": null, "raman_active": true, "kinetic_energy": "O 48%, Al 45%", "motion": "stretches Al–O"}, {"frequency_cm-1": 494, "symmetry": "B1u (∥ c)", "relative_intensity": 0, "raman_active": false, "kinetic_energy": "Al 67%, O 32%", "motion": "stretches Al–O"}, {"frequency_cm-1": 509, "symmetry": "B2u (∥ b)", "relative_intensity": 2, "raman_active": false, "kinetic_energy": "Al 68%, O 31%", "motion": "stretches Al–O"}, {"frequency_cm-1": 512, "symmetry": "B2g", "relative_intensity": null, "raman_active": true, "kinetic_energy": "Al 67%, O 31%", "motion": "stretches Al–O"}, {"frequency_cm-1": 830, "symmetry": "B1u (∥ c)", "relative_intensity": 2, "raman_active": false, "kinetic_energy": "O 81%, Mo 19%", "motion": "stretches Mo–O"}, {"frequency_cm-1": 830, "symmetry": "B3g", "relative_intensity": null, "raman_active": true, "kinetic_energy": "O 80%, Mo 20%", "motion": "stretches Mo–O"}, {"frequency_cm-1": 832, "symmetry": "Ag", "relative_intensity": null, "raman_active": true, "kinetic_energy": "O 81%, Mo 19%", "motion": "stretches Mo–O"}, {"frequency_cm-1": 834, "symmetry": "B2g", "relative_intensity": null, "raman_active": true, "kinetic_energy": "O 81%, Mo 19%", "motion": "stretches Mo–O"}, {"frequency_cm-1": 835, "symmetry": "B3u (∥ a)", "relative_intensity": 0, "raman_active": false, "kinetic_energy": "O 81%, Mo 19%", "motion": "stretches Mo–O"}, {"frequency_cm-1": 838, "symmetry": "B1g", "relative_intensity": null, "raman_active": true, "kinetic_energy": "O 80%, Mo 20%", "motion": "stretches Mo–O"}, {"frequency_cm-1": 841, "symmetry": "B2u (∥ b)", "relative_intensity": 0, "raman_active": false, "kinetic_energy": "O 81%, Mo 19%", "motion": "stretches Mo–O"}, {"frequency_cm-1": 844, "symmetry": "B1u (∥ c)", "relative_intensity": 35, "raman_active": false, "kinetic_energy": "O 80%, Mo 19%", "motion": "stretches Mo–O"}, {"frequency_cm-1": 846, "symmetry": "Ag", "relative_intensity": null, "raman_active": true, "kinetic_energy": "O 81%, Mo 19%", "motion": "stretches Mo–O"}, {"frequency_cm-1": 846, "symmetry": "Au", "relative_intensity": null, "raman_active": false, "kinetic_energy": "O 80%, Mo 20%", "motion": "stretches Mo–O"}, {"frequency_cm-1": 861, "symmetry": "B1g", "relative_intensity": null, "raman_active": true, "kinetic_energy": "O 81%, Mo 19%", "motion": "stretches Mo–O"}, {"frequency_cm-1": 880, "symmetry": "B2g", "relative_intensity": null, "raman_active": true, "kinetic_energy": "O 82%, Mo 18%", "motion": "stretches Mo–O"}, {"frequency_cm-1": 883, "symmetry": "B3g", "relative_intensity": null, "raman_active": true, "kinetic_energy": "O 83%, Mo 17%", "motion": "stretches Mo–O"}, {"frequency_cm-1": 886, "symmetry": "B3u (∥ a)", "relative_intensity": 53, "raman_active": false, "kinetic_energy": "O 82%, Mo 18%", "motion": "stretches Mo–O"}, {"frequency_cm-1": 888, "symmetry": "B1g", "relative_intensity": null, "raman_active": true, "kinetic_energy": "O 83%, Mo 17%", "motion": "stretches Mo–O"}, {"frequency_cm-1": 890, "symmetry": "B2u (∥ b)", "relative_intensity": 100, "raman_active": false, "kinetic_energy": "O 83%, Mo 17%", "motion": "stretches Mo–O"}, {"frequency_cm-1": 891, "symmetry": "B1u (∥ c)", "relative_intensity": 35, "raman_active": false, "kinetic_energy": "O 83%, Mo 17%", "motion": "stretches Mo–O"}, {"frequency_cm-1": 894, "symmetry": "B2u (∥ b)", "relative_intensity": 48, "raman_active": false, "kinetic_energy": "O 82%, Mo 17%", "motion": "stretches Mo–O"}, {"frequency_cm-1": 895, "symmetry": "Ag", "relative_intensity": null, "raman_active": true, "kinetic_energy": "O 83%, Mo 17%", "motion": "stretches Mo–O"}, {"frequency_cm-1": 895, "symmetry": "Au", "relative_intensity": null, "raman_active": false, "kinetic_energy": "O 83%, Mo 17%", "motion": "stretches Mo–O"}, {"frequency_cm-1": 898, "symmetry": "B2g", "relative_intensity": null, "raman_active": true, "kinetic_energy": "O 82%, Mo 17%", "motion": "stretches Mo–O"}, {"frequency_cm-1": 899, "symmetry": "B3u (∥ a)", "relative_intensity": 3, "raman_active": false, "kinetic_energy": "O 83%, Mo 17%", "motion": "stretches Mo–O"}, {"frequency_cm-1": 899, "symmetry": "B3g", "relative_intensity": null, "raman_active": true, "kinetic_energy": "O 83%, Mo 17%", "motion": "stretches Mo–O"}, {"frequency_cm-1": 900, "symmetry": "B1u (∥ c)", "relative_intensity": 72, "raman_active": false, "kinetic_energy": "O 83%, Mo 17%", "motion": "stretches Mo–O"}, {"frequency_cm-1": 904, "symmetry": "B1g", "relative_intensity": null, "raman_active": true, "kinetic_energy": "O 82%, Mo 18%", "motion": "stretches Mo–O"}, {"frequency_cm-1": 909, "symmetry": "Au", "relative_intensity": null, "raman_active": false, "kinetic_energy": "O 83%, Mo 17%", "motion": "stretches Mo–O"}, {"frequency_cm-1": 909, "symmetry": "B3u (∥ a)", "relative_intensity": 79, "raman_active": false, "kinetic_energy": "O 84%, Mo 16%", "motion": "stretches Mo–O"}, {"frequency_cm-1": 913, "symmetry": "Ag", "relative_intensity": null, "raman_active": true, "kinetic_energy": "O 83%, Mo 17%", "motion": "stretches Mo–O"}, {"frequency_cm-1": 914, "symmetry": "B3g", "relative_intensity": null, "raman_active": true, "kinetic_energy": "O 83%, Mo 17%", "motion": "stretches Mo–O"}, {"frequency_cm-1": 977, "symmetry": "B3g", "relative_intensity": null, "raman_active": true, "kinetic_energy": "O 94%", "motion": "stretches Mo–O"}, {"frequency_cm-1": 978, "symmetry": "Au", "relative_intensity": null, "raman_active": false, "kinetic_energy": "O 97%", "motion": "stretches Mo–O"}, {"frequency_cm-1": 986, "symmetry": "B3u (∥ a)", "relative_intensity": 0, "raman_active": false, "kinetic_energy": "O 98%", "motion": "stretches Mo–O and Al–O"}, {"frequency_cm-1": 987, "symmetry": "B2g", "relative_intensity": null, "raman_active": true, "kinetic_energy": "O 89%", "motion": "stretches Mo–O and Al–O"}, {"frequency_cm-1": 993, "symmetry": "B2u (∥ b)", "relative_intensity": 0, "raman_active": false, "kinetic_energy": "O 98%", "motion": "stretches Mo–O and Al–O"}, {"frequency_cm-1": 1002, "symmetry": "B1g", "relative_intensity": null, "raman_active": true, "kinetic_energy": "O 98%", "motion": "stretches Mo–O and Al–O"}, {"frequency_cm-1": 1002, "symmetry": "Ag", "relative_intensity": null, "raman_active": true, "kinetic_energy": "O 98%", "motion": "stretches Mo–O and Al–O"}, {"frequency_cm-1": 1004, "symmetry": "B2u (∥ b)", "relative_intensity": 0, "raman_active": false, "kinetic_energy": "O 95%", "motion": "stretches Mo–O and Al–O"}, {"frequency_cm-1": 1005, "symmetry": "Au", "relative_intensity": null, "raman_active": false, "kinetic_energy": "O 98%", "motion": "stretches Mo–O and Al–O"}, {"frequency_cm-1": 1008, "symmetry": "B2g", "relative_intensity": null, "raman_active": true, "kinetic_energy": "O 97%", "motion": "stretches Mo–O and Al–O"}, {"frequency_cm-1": 1009, "symmetry": "B1u (∥ c)", "relative_intensity": 2, "raman_active": false, "kinetic_energy": "O 98%", "motion": "stretches Mo–O and Al–O"}, {"frequency_cm-1": 1022, "symmetry": "B3u (∥ a)", "relative_intensity": 5, "raman_active": false, "kinetic_energy": "O 88%", "motion": "stretches Mo–O"}, {"frequency_cm-1": 1023, "symmetry": "Ag", "relative_intensity": null, "raman_active": true, "kinetic_energy": "O 100%", "motion": "stretches Mo–O and Al–O"}, {"frequency_cm-1": 1027, "symmetry": "B2g", "relative_intensity": null, "raman_active": true, "kinetic_energy": "O 94%", "motion": "stretches Mo–O and Al–O"}, {"frequency_cm-1": 1034, "symmetry": "B1g", "relative_intensity": null, "raman_active": true, "kinetic_energy": "O 87%", "motion": "stretches Mo–O"}, {"frequency_cm-1": 1035, "symmetry": "B3g", "relative_intensity": null, "raman_active": true, "kinetic_energy": "O 90%", "motion": "stretches Mo–O"}, {"frequency_cm-1": 1038, "symmetry": "Au", "relative_intensity": null, "raman_active": false, "kinetic_energy": "O 89%", "motion": "stretches Mo–O"}, {"frequency_cm-1": 1040, "symmetry": "B1u (∥ c)", "relative_intensity": 0, "raman_active": false, "kinetic_energy": "O 86%", "motion": "stretches Mo–O"}, {"frequency_cm-1": 1042, "symmetry": "B2u (∥ b)", "relative_intensity": 0, "raman_active": false, "kinetic_energy": "O 88%", "motion": "stretches Mo–O"}]}, "structure": {"cell": {"a": 12.541, "b": 9.048, "c": 9.13}, "sites": [["Al", "8d", 0.1195, 0.2502, 0.0356], ["Mo", "4c", 0, 0.5242, 0.25], ["Mo", "8d", 0.1452, 0.1019, 0.3799], ["O", "8d", 0.0208, 0.1796, 0.4239], ["O", "8d", 0.0628, 0.3652, 0.8825], ["O", "8d", 0.0965, 0.4102, 0.1667], ["O", "8d", 0.1401, 0.0906, 0.9069], ["O", "8d", 0.1722, 0.1365, 0.1935], ["O", "8d", 0.2439, 0.1802, 0.4929]], "relaxed_in": "r²SCAN", "starting_structure": "a calculated one from the Materials Project"}, "ground_state": {"method": "r²SCAN", "program": "dft", "energy_above_hull_meV_per_atom": 0, "magnetic_order": "none"}, "notes_on_the_results": {"notes": ["The Born charges, as means over directions and each element's atoms, are 4.42 for Al, 3.83 for Mo and −1.69 for O. A line's dipole needn't follow from the mean Born charges, since their principal values run from −3.80 to −0.77 for O.", "The lowest vibration at Γ, at 15 cm⁻¹, is too near zero to tell whether the crystal would distort."]}, "run_times": {"this_property": ["r²SCAN DFPT Γ-point phonons, permittivity and Born charges with their ground state (68 atoms, 8 k-points, further k-points of its own for the field's response): 5.5 min on 16 vCPUs (AMD EPYC)."]}}